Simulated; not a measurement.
{"formula": "Eu3Sb4S9", "space_group": "Pnma", "property": "a calculation that gave no result", "of": "the band gap in LAK, TASK, mTASK or HLE17, semilocal stand-ins for a hybrid", "method": {"name": "a meta-GGA made for gaps, starting from the crystal as relaxed in r²SCAN", "program": "VASP 6.6.1", "settings": {"functional": "LAK"}, "in_general": "Each meta-GGA is self-consistent on the ground state's structure and magnetic order, without spin–orbit coupling. Against measured gaps, our mean signed errors for s–p semiconductors and for insulators over 4.5 eV were: TASK +0.1 and −0.5 eV, mTASK +0.4 and +0.5, LAK −0.2 and −2.4, HLE17 −0.3 and −1.7, and r²SCAN −0.6 and −2.5. All were low for oxides with empty d shells, and TASK averaged −0.7 in oxides and fluorides. VASP gives the levels, and our own scripts find the band edges. Any check in GPAW calls Libxc through a wrapper of our own for LAK and HLE17, and makes some of its PAW files afresh."}, "notes": ["Its times may leave out other runs that it had begun."], "structure": {"cell": {"a": 16.271, "b": 4.006, "c": 24.175}, "sites": [["Eu", "4c", 0.0534, 0.25, 0.2321], ["Eu", "4c", 0.1234, 0.25, 0.0559], ["Eu", "4c", 0.3239, 0.25, 0.1769], ["Sb", "4c", 0.0931, 0.25, 0.8981], ["Sb", "4c", 0.1633, 0.25, 0.5106], ["Sb", "4c", 0.2538, 0.25, 0.8208], ["Sb", "4c", 0.4699, 0.25, 0.8886], ["S", "4c", 0.0425, 0.25, 0.7007], ["S", "4c", 0.1328, 0.25, 0.3434], ["S", "4c", 0.2501, 0.25, 0.5934], ["S", "4c", 0.2571, 0.25, 0.9696], ["S", "4c", 0.299, 0.25, 0.7244], ["S", "4c", 0.3594, 0.25, 0.3023], ["S", "4c", 0.4355, 0.25, 0.0759], ["S", "4c", 0.4373, 0.25, 0.4644], ["S", "4c", 0.4515, 0.25, 0.6365]], "relaxed_in": "r²SCAN", "starting_structure": "a measured one from the Crystallography Open Database"}, "notes_on_the_results": {"notes": ["It was stopped before it finished."]}, "run_times": {"this_calculation": ["VASP, LAK ground state and band-edge search, including its r²SCAN start, unfinished (64 atoms, 20 k-points, spin-polarised): 20 h on 60 vCPUs (AMD EPYC)."]}}